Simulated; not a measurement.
{"formula": "Ca2MgWO6", "space_group": "P2_1/c", "property": "lattice thermal conductivity", "of": {"temperature_K": 300}, "method": {"name": "the phonons' Boltzmann equation with three-phonon, four-phonon and isotope scattering, and wave-like tunnelling between branches, on forces from r²SCAN", "program": "The DFT code, phono3py 4.13 and FourPhonon 1.3, with our own scripts for the force constants", "known_error": "In our test of r²SCAN near 300 K on 44 crystals that are bonded in three dimensions, it lay typically 13% above single crystals' measured values and 50% above polycrystals', and one in ten was off by a factor of 2."}, "notes": ["The conductivity is a mean over directions, for the perfect lattice as it is at 0 K, whether or not that survives to this temperature.", "The force constants were fitted to the forces in 70 randomly displaced supercells, with Born charges found by perturbation theory with r²SCAN.", "The strongest bonds set the cubic forces' share, which says little of a loosely held atom.", "The carriers' medians are weighted by the heat that each mode carries, and that of the free path needn't be the product of the other two. These medians follow whichever modes still carry the heat, so more scattering can raise them.", "Branches are counted from the lowest at each wavevector.", "The phonons' mesh has 315 wavevectors, and a listed mode's share of the heat is that of all its equivalent wavevectors together. The modes nearest Γ also stand for the longer waves that the mesh misses, so their shares, and those of the lowest frequencies, depend on the mesh.", "Tunnelling between branches is in the conductivity, and is left out of the shares of the heat and of the medians.", "The grains' walls are taken to scatter every phonon. The values by axis within one grain have the bulk crystal's tunnelling.", "Wavevectors q are in the reciprocal axes of the conventional cell.", "The values leave out spin–orbit coupling.", "The remaining notes are on the crystal's structure and ground state.", "In a wide-gap oxide of Ti, V, Nb, Ta, Mo or W, the gap in r²SCAN is typically 0 to 15% below the measured edge of absorption, by our tests."], "values": {"conductivity_W_per_m_K": 5.1, "conductivity_by_axis_W_per_m_K": {"a": 5.1, "b": 4.7, "c": 5.3}, "principal_conductivities_W_per_m_K": [4.7, 5.1, 5.5], "isotopically_pure_conductivity_W_per_m_K": 5.1, "conductivity_in_100_nm_grains_W_per_m_K": 3.6, "conductivity_by_axis_within_one_100_nm_grain_W_per_m_K": {"a": 3.7, "b": 3.4, "c": 3.8}, "frequency_below_which_heat_is_carried_in_100_nm_grains_cm-1": {"50%": 83, "90%": 300}, "percent_of_heat_by_the_lowest_three_branches_in_100_nm_grains": 63, "lattice_thermal_diffusivity_mm2_per_s": 1.9, "isochoric_heat_capacity_MJ_per_m3_K": 2.75, "heat_carriers": {"median_free_path_nm": 36, "median_speed_km_per_s": 3.3, "median_lifetime_ps": 9.9, "percent_of_heat_capacity_that_carries_half_the_heat": 0.56}, "frequency_below_which_heat_is_carried_cm-1": {"50%": 72, "90%": 209}, "percent_of_heat_by_frequency_cm-1": {"0 to 50": 24, "50 to 100": 50, "100 to 150": 11, "150 to 200": 5, "200 to 250": 2, "250 to 300": 1, "300 to 350": 2, "350 to 400": 2, "over 400": 3}, "percent_of_heat_by_branch": {"1": 23, "2": 25, "3": 25, "4": 3, "5": 4, "6": 2, "7 to 60": 17}, "modes_that_carry_the_most_heat": [{"branch": 3, "at": "q = (1/9, 0, 0)", "equivalent_wavevectors": 2, "frequency_cm-1": 58, "speed_km_per_s": 6.6, "lifetime_ps": 21, "percent_of_heat": 4.0}, {"branch": 3, "at": "q = (1/9, 0, −1/5)", "equivalent_wavevectors": 2, "frequency_cm-1": 53, "speed_km_per_s": 6.4, "lifetime_ps": 20, "percent_of_heat": 3.4}, {"branch": 3, "at": "q = (0, 1/7, 0)", "equivalent_wavevectors": 2, "frequency_cm-1": 56, "speed_km_per_s": 6.1, "lifetime_ps": 17, "percent_of_heat": 3.1}, {"branch": 3, "at": "q = (0, 1/7, 1/5)", "equivalent_wavevectors": 4, "frequency_cm-1": 83, "speed_km_per_s": 6.1, "lifetime_ps": 11, "percent_of_heat": 3.1}, {"branch": 3, "at": "q = (1/9, 1/7, 0)", "equivalent_wavevectors": 4, "frequency_cm-1": 79, "speed_km_per_s": 5.9, "lifetime_ps": 10, "percent_of_heat": 2.8}, {"branch": 2, "at": "q = (0, 1/7, 0)", "equivalent_wavevectors": 2, "frequency_cm-1": 37, "speed_km_per_s": 4.2, "lifetime_ps": 30, "percent_of_heat": 2.6}, {"branch": 3, "at": "q = (0, 0, 1/5)", "equivalent_wavevectors": 2, "frequency_cm-1": 59, "speed_km_per_s": 6.6, "lifetime_ps": 13, "percent_of_heat": 2.5}, {"branch": 2, "at": "q = (0, 0, 1/5)", "equivalent_wavevectors": 2, "frequency_cm-1": 36, "speed_km_per_s": 4.0, "lifetime_ps": 33, "percent_of_heat": 2.3}], "heat_capacity_weighted_anharmonic_linewidth_percent_of_frequency": 2.1, "cubic_forces_at_classical_thermal_displacements_percent_of_harmonic": 15, "four_phonon_percent_of_heat_carrying_phonons_scattering": 7, "tunnelling_percent_of_conductivity": 10}, "structure": {"cell": {"a": 5.402, "b": 5.556, "c": 9.396, "beta": 124.95}, "sites": [["Ca", "4e", 0.2362, 0.0509, 0.7478], ["Mg", "2a", 0, 0, 0], ["W", "2d", 0.5, 0, 0.5], ["O", "4e", 0.17, 0.1953, 0.4563], ["O", "4e", 0.2589, 0.7162, 0.4509], ["O", "4e", 0.3483, 0.0276, 0.2595]], "relaxed_in": "r²SCAN", "starting_structure": "a measured one from the Crystallography Open Database"}, "ground_state": {"method": "r²SCAN", "program": "dft", "energy_above_hull_meV_per_atom": 0, "magnetic_order": "none"}, "notes_on_the_results": {"notes": ["The direction of the lowest principal value lies along b.", "The conductivity would be 7% higher without four-phonon scattering, and unchanged in the relaxation-time approximation.", "Our own correction for the longest sound waves, which phono3py's mesh samples poorly, gives 16% of the conductivity.", "Tunnelling isn't calculated again for the mean values without four-phonon scattering, with one isotope of each element and in grains, but is held at 0.49 W/(m K).", "By the fitted force constants, the lowest optical mode at Γ is 93 cm⁻¹, moving the atoms mostly along a, with 65% of its kinetic energy on W, 18% on Ca and 16% on O; and the lowest mode of the waves that double the cell, at q = (0, 0, 1/2), is 73 cm⁻¹, moving the atoms mostly along a, with 56% of its kinetic energy on W, 22% on O and 18% on Ca.", "A separate calculation of its harmonic spectrum, by frozen waves, found no imaginary mode at its own wavevectors."]}, "run_times": {"this_property": ["Drawing of randomly displaced supercells: 2 s on 4 vCPUs (Intel Xeon).", "r²SCAN single point, 68 runs: from 9 s (60 atoms, 2×2×2 k-mesh) to 31 s (100 atoms, 2×2×2 k-mesh) on 16 vCPUs (AMD EPYC), summing to 18 min.", "r²SCAN single point, 6 runs (60 atoms, 6 k-points): 26 to 28 s each on 4 vCPUs (AMD EPYC), summing to 2.7 min.", "r²SCAN DFPT permittivity and Born charges with their ground state (20 atoms, 36 k-points, further k-points of its own for the field's response): 21 s on 16 vCPUs (AMD EPYC).", "phono3py and FourPhonon, phonon Boltzmann transport with three-phonon scattering and randomly sampled four-phonon processes, after a fit of force constants to given forces (20 atoms, 315 three-phonon q-points): 5.1 min on 16 vCPUs (AMD EPYC).", "Together these used 6.4 vCPU-hours."]}}